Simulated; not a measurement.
{"formula": "ZrGeTeSe3", "space_group": "Cmc2_1", "property": "refractive index and optical absorption", "method": {"name": "r²SCAN+rVV10 by independent particles, moved to HSE06's gap, without excitons, local fields, phonons or spin–orbit coupling", "program": "dft", "known_error": "In our tests on 54 crystals with direct gaps over 1.2 eV, it missed the refractive index measured below the gap by 3% on average, while Abbe numbers were about a quarter too high, and absorption near the edge was often only half the measured."}, "notes": ["Local fields would lower the index and the absorption most for light polarised perpendicular to its layers. In our tests on four layered semiconductors, that index less the one within the layers was 0.2 to 0.6 too high, so a large birefringence may be half the real one, and a small one many times too small or of the wrong sign. If p, d or f levels of Te form a band edge, spin–orbit coupling mixes them, which can brighten a weak or forbidden transition, though not one that parity forbids, and can shrink the spread between polarisations.", "The onsets share the error of HSE06's gap. In our tests on 150 semiconductors to which it gave 1 to 4 eV, HSE06 missed the measured gap by 0.3 eV on average, and was up to about 1 eV too narrow in ionic ones.", "Coordinates of k are in the reciprocal axes of the conventional cell.", "The remaining notes are on the crystal's structure and ground state.", "Without spin–orbit coupling, a narrow gap in r²SCAN+rVV10 of a compound of Sb, Te, Hg or Tl can be too wide as well as too narrow."], "caution": "Some of these results are doubtful; see the notes after them.", "values": {"refractive_index_at_long_wavelengths": 3.07, "electronic_permittivity": 9.4, "refractive_index_at_589_nm": 3.59, "refractive_index_at_589_nm_by_polarisation": {"along a": 3.87, "along b": 3.24, "along c": 3.62}, "birefringence_at_long_wavelengths": 0.279, "birefringence_at_589_nm": 0.63, "abbe_number": null, "onset_of_direct_absorption_at_1_per_μm_eV": 1.76, "onset_above_band_gap_eV": 0.45, "onset_of_direct_absorption_at_10_per_μm_eV": 2.17, "direct_absorption_at_589_nm_per_μm": 8.9, "efficiency_of_an_ideal_solar_cell_0.5_μm_thick_by_direct_absorption_percent": 22.1}, "structure": {"cell": {"a": 3.82, "b": 16.163, "c": 10.479}, "sites": [["Zr", "4a", 0, 0.154, 0], ["Ge", "4a", 0, 0.2768, 0.194], ["Te", "4a", 0, 0.1117, 0.7153], ["Se", "4a", 0, 0.2332, 0.4192], ["Se", "4a", 0, 0.3958, 0.6766], ["Se", "4a", 0, 0.4676, 0.4803]], "relaxed_in": "r²SCAN+rVV10", "starting_structure": "a calculated one from the Open Quantum Materials Database"}, "ground_state": {"method": "r²SCAN+rVV10", "program": "dft", "energy_above_hull_meV_per_atom": 43, "magnetic_order": "none"}, "notes_on_the_results": {"notes": ["Every transition is moved up by 0.40 eV, which makes the least direct gap 1.41 eV, as in HSE06. The band gap in HSE06 is 1.31 eV, and without phonons nothing is absorbed between the two.", "The transition across r²SCAN+rVV10's least direct gap, at the zone-boundary point k = (0, 1, 0), is forbidden or nearly so: its Kane energy 2|p|²/m is under 0.01 eV. The first transition at that point whose mean Kane energy is 1 eV or more lies 0.84 eV higher.", "Direct absorption that is under 1 per μm, but can still matter in a thick piece, begins at the least direct gap of 1.41 eV.", "Some polarisation reaches 1 per μm at 1.53 eV, and at 1.91 eV all of them do, a spread of 0.37 eV. By axis, it is first reached at 1.91 eV along a, 1.79 eV along b and 1.53 eV along c.", "Up to 8 eV, the mean ε₂, smoothed by 0.1 eV, has peaks of 14 at 3.8 eV and 12 at 5.4 eV.", "Light of 589 nm lies above the direct gap, so the index there is the real part of a complex one, which we haven't tested and which can change fast with the wavelength. The mean index rises by 0.0294 from 656 to 486 nm, for an Abbe number of 88.0, which doesn't count, since the crystal absorbs at or near those wavelengths.", "Sunlight (AM1.5G) offers 35.6 mA/cm² above the band gap of 1.31 eV, of which a film 500 nm thick on a mirror, with no reflection at its front, absorbs 23.9 by direct transitions. With only the radiative loss of a perfect absorber with that gap, a film's efficiency would be 22.1%.", "Spin–orbit coupling, which is left out, narrows the least direct gap by 0.07 eV, and may move the onsets by as much."]}, "run_times": {"this_property": ["HSE06 single point with band energies (12 atoms, 81 k-points, bands at 5 k-points): 52 s on 16 vCPUs (AMD EPYC).", "r²SCAN+rVV10 single point with independent-particle optics (12 atoms, 120 k-points, 60-point k-mesh for the optics, 159 bands, k·p interpolation between the k-points): 1.9 min on 4 vCPUs (AMD EPYC).", "r²SCAN+rVV10 single point with independent-particle optics (12 atoms, 120 k-points, 1 k-point for the optics, 29 empty bands): 76 s on 4 vCPUs (AMD EPYC).", "Together these used 26 vCPU-minutes."]}}